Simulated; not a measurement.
{"formula": "SbSeI", "space_group": "Pnma", "property": "lattice thermal conductivity", "of": {"temperature_K": 300}, "method": {"name": "the phonons' Boltzmann equation with three-phonon, four-phonon and isotope scattering, and wave-like tunnelling between branches, on forces from r²SCAN+rVV10", "program": "The DFT code, phono3py 4.13 and FourPhonon 1.3, with our own scripts for the force constants", "known_error": "In our test of r²SCAN+rVV10 near 300 K on 14 crystals of layers or chains, and none of molecules, it was typically a factor of 1.4 from the measured value, and mostly too high."}, "notes": ["The conductivity is a mean over directions, for the perfect lattice as it is at 0 K, whether or not that survives to this temperature.", "The force constants were fitted to the forces in 118 randomly displaced supercells, with Born charges found by perturbation theory with r²SCAN.", "Across weak bonds the value is the least sure: in three layered crystals, other random supercells moved it by 11 to 24%, and the ratio of the best direction to the worst by up to 37%.", "The strongest bonds set the cubic forces' share, which says little of a loosely held atom.", "The carriers' medians are weighted by the heat that each mode carries, and that of the free path needn't be the product of the other two. These medians follow whichever modes still carry the heat, so more scattering can raise them.", "The carriers' speed along a direction is only its part that way, and the figures that name no direction are of the mean.", "Branches are counted from the lowest at each wavevector.", "The phonons' mesh has 735 wavevectors, and a listed mode's share of the heat is that of all its equivalent wavevectors together. The modes nearest Γ also stand for the longer waves that the mesh misses, so their shares, and those of the lowest frequencies, depend on the mesh.", "Tunnelling between branches is in the conductivity, and is left out of the shares of the heat and of the medians.", "Wavevectors q are in the reciprocal axes of the conventional cell.", "The values leave out spin–orbit coupling.", "The remaining notes are on the crystal's structure and ground state.", "The gap in r²SCAN+rVV10 is typically 20 to 30% too narrow, by our tests.", "With spin–orbit coupling a gap in r²SCAN+rVV10 is usually too narrow, so it needn't be nearer the real one than the gap without."], "caution": "Some of these results are doubtful; see the notes after them.", "values": {"conductivity_W_per_m_K": 1.3, "conductivity_by_axis_W_per_m_K": {"a": 0.49, "b": 2.8, "c": 0.61}, "isotopically_pure_conductivity_W_per_m_K": 1.3, "conductivity_in_100_nm_grains_W_per_m_K": 1.1, "conductivity_by_axis_within_one_100_nm_grain_W_per_m_K": {"a": 0.39, "b": 2.4, "c": 0.45}, "frequency_below_which_heat_is_carried_in_100_nm_grains_cm-1": {"50%": 37, "90%": 110}, "percent_of_heat_by_the_lowest_three_branches_in_100_nm_grains": 47, "lattice_thermal_diffusivity_mm2_per_s": 1.0, "isochoric_heat_capacity_MJ_per_m3_K": 1.26, "heat_carriers": {"median_free_path_nm": 13, "median_speed_km_per_s": 1.4, "median_lifetime_ps": 9.1, "percent_of_heat_capacity_that_carries_half_the_heat": 3.1}, "heat_carriers_along_the_best_direction": {"median_speed_km_per_s": 1.3, "median_lifetime_ps": 8.5, "percent_of_heat_capacity_that_carries_half_the_heat": 3.1}, "heat_carriers_along_the_worst_direction": {"median_speed_km_per_s": 0.87, "median_lifetime_ps": 15, "percent_of_heat_capacity_that_carries_half_the_heat": 0.5}, "frequency_below_which_heat_is_carried_cm-1": {"50%": 34, "90%": 94}, "percent_of_heat_by_frequency_cm-1": {"0 to 20": 26, "20 to 40": 38, "40 to 60": 13, "60 to 80": 9, "80 to 100": 4, "100 to 120": 2, "120 to 140": 1, "140 to 160": 4, "over 160": 3}, "percent_of_heat_by_branch": {"1": 18, "2": 19, "3": 18, "4": 10, "5": 6, "6": 3, "7 to 36": 27}, "modes_that_carry_the_most_heat": [{"branch": 3, "at": "q = (0, 1/15, 0)", "equivalent_wavevectors": 2, "frequency_cm-1": 17, "speed_km_per_s": 3.1, "lifetime_ps": 47, "percent_of_heat": 2.3}, {"branch": 3, "at": "q = (0, 0, 1/7)", "equivalent_wavevectors": 2, "frequency_cm-1": 10, "speed_km_per_s": 2.2, "lifetime_ps": 100, "percent_of_heat": 1.9}, {"branch": 3, "at": "q = (0, 1/15, 1/7)", "equivalent_wavevectors": 4, "frequency_cm-1": 20, "speed_km_per_s": 2.8, "lifetime_ps": 24, "percent_of_heat": 1.5}, {"branch": 3, "at": "q = (1/7, 1/15, 1/7)", "equivalent_wavevectors": 8, "frequency_cm-1": 22, "speed_km_per_s": 2.5, "lifetime_ps": 16, "percent_of_heat": 1.4}, {"branch": 2, "at": "q = (0, 1/15, 1/7)", "equivalent_wavevectors": 4, "frequency_cm-1": 10, "speed_km_per_s": 1.4, "lifetime_ps": 77, "percent_of_heat": 1.3}, {"branch": 3, "at": "q = (1/7, 1/15, 0)", "equivalent_wavevectors": 4, "frequency_cm-1": 19, "speed_km_per_s": 2.7, "lifetime_ps": 20, "percent_of_heat": 1.2}, {"branch": 1, "at": "q = (1/7, 1/15, 1/7)", "equivalent_wavevectors": 8, "frequency_cm-1": 11, "speed_km_per_s": 1.4, "lifetime_ps": 35, "percent_of_heat": 1.0}, {"branch": 2, "at": "q = (1/7, 1/15, 1/7)", "equivalent_wavevectors": 8, "frequency_cm-1": 14, "speed_km_per_s": 1.5, "lifetime_ps": 29, "percent_of_heat": 1.0}], "heat_capacity_weighted_anharmonic_linewidth_percent_of_frequency": 2.9, "cubic_forces_at_classical_thermal_displacements_percent_of_harmonic": 17, "four_phonon_percent_of_heat_carrying_phonons_scattering": 12, "tunnelling_percent_of_conductivity": 7}, "structure": {"cell": {"a": 8.833, "b": 4.14, "c": 10.506}, "sites": [["Sb", "4c", 0.1151, 0.25, 0.1293], ["Se", "4c", 0.3355, 0.25, 0.4539], ["I", "4c", 0.0158, 0.25, 0.6744]], "relaxed_in": "r²SCAN+rVV10", "starting_structure": "a measured one from the Crystallography Open Database"}, "ground_state": {"method": "r²SCAN+rVV10", "program": "dft", "energy_above_hull_meV_per_atom": 0, "magnetic_order": "none"}, "notes_on_the_results": {"notes": ["The conductivity would be 15% higher without four-phonon scattering, and 5% lower in the relaxation-time approximation.", "Our own correction for the longest sound waves, which phono3py's mesh samples poorly, gives 7% of the conductivity.", "The grains' walls are taken to scatter every phonon. The conductivity in grains includes 0.09 W/(m K) of tunnelling, which was calculated again with the walls' scattering added to the modes' widths. The values by axis within one grain include tunnelling.", "Tunnelling isn't calculated again for the mean values without four-phonon scattering and with one isotope of each element, but is held at 0.09 W/(m K).", "By the fitted force constants, the lowest optical mode at Γ is 24 cm⁻¹, moving the atoms mostly along b, with 65% of its kinetic energy on Sb, 20% on Se and 15% on I; and the lowest mode of the waves that double the cell, at q = (1/2, 0, 0), is 18 cm⁻¹, moving the atoms mostly along b, with 54% of its kinetic energy on Sb, 25% on I and 22% on Se. Under 40 cm⁻¹ the fit can be off by tens of cm⁻¹, and can hide a weak instability. A mode can be low because its atoms are heavy, so these shares needn't show which atom is held most loosely.", "A separate calculation of its harmonic spectrum, by frozen waves, found no imaginary mode at its own wavevectors."]}, "run_times": {"this_property": ["Drawing of randomly displaced supercells: 1 s on 4 vCPUs (AMD EPYC).", "r²SCAN+rVV10 single point, 122 runs: from 11 s (48 atoms, 4 k-points) to 66 s (60 atoms, 18 k-points) on 16 vCPUs, summing to 41 min.", "r²SCAN DFPT permittivity and Born charges with their ground state (12 atoms, 40 k-points, further k-points of its own for the field's response): 53 s on 16 vCPUs (AMD EPYC).", "phono3py and FourPhonon, phonon Boltzmann transport with three-phonon scattering and randomly sampled four-phonon processes, after a fit of force constants to given forces (12 atoms, 735 three-phonon q-points): 2.4 min on 16 vCPUs (Intel Xeon).", "Together these used 12 vCPU-hours."]}}